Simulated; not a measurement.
{"material": "amorphous Si₁O₁.₂₂N₀.₅₂ on Ga₂AsSb", "family": "amorphous insulators on silicon, germanium and other cubic channels", "design": {"channel": "Ga2AsSb", "host": "Si", "guest": null, "share": 0.3, "nitrogen": 0.3}, "what": "one periodic stack of amorphous Si₁O₁.₂₂N₀.₅₂ and Ga₂AsSb(001), with two interfaces", "formula": "Ga48As20N36O82Sb20Si62", "method": "A stack is periodic, with two abrupt interfaces on Ga₂AsSb(001), and has no native oxide, interlayer, hydrogen or fixed charge. Both of the channel's faces end in Ga. The insulator has just enough extra anions to take the electrons of the faces' cut bonds. The channel is an unstrained, ordered cell of eight atoms, and not a random alloy. The insulator was melted and quenched between the faces by the learned potential PET-MAD, with every mass set to 25 u, under restraints that keep the channel whole, its back bonds free of anions, the anions apart and the film unpolarised. Then r²SCAN relaxed it for up to about eight steps at one k-point, with the channel's inner planes held, and lined up the two sides by the potentials at their atoms. The insulator's edges are medians over 6 cells of the glass alone, which PET-MAD quenched and r²SCAN relaxed. They are from PBE0 with 1/ε∞ of exact exchange, in one snapshot of PET-MAD's zero-point and 300 K vibrations. The channel's edges are HSE06's at r²SCAN's lattice, with the valence edge raised as spin–orbit coupling raises r²SCAN's. The code is our DFT code, but for the channel's lattice and spin–orbit shift and the glass's ε∞, which are VASP's.", "check_against_measurements": {"summary": "This method failed its check, against internal photoemission from one group on 12 channels and photoemission from seven groups on silicon. Between channels, a change in the insulator's conduction edge over the channel's valence edge was 0.68 eV off (root mean square), where 0.5 was allowed and predicting no change gives 0.70. A change of insulator was 0.69 eV off for electrons, against 0.64, and 0.87 for holes, against 0.92. Without silica, both were about twice as far off as predicting no change. Against internal photoemission, the conduction edges of insulators other than silica lay 0.5 eV too low on silicon, on average, and 0.5 eV too high on germanium. Barriers for holes were 0.7 eV too high on average, and Al₂O₃'s and HfO₂'s on silicon 0.9 to 2.3 eV too high. Nine of the alloy channels weren't compared, SiGe among them. The channel's gap, which the barrier for electrons subtracts, is unchecked, as are the density, the permittivity and the bonds.", "properties": {}}, "caveats": ["The potential feels no long-range field, and it sets where the ions near the interface end up, and so the interface's dipole. Melting eight pairs again in r²SCAN moved their mean barriers by up to 0.7 eV, and the standard errors leave that out.", "A stack has a gap if r²SCAN gives it over 0.3 eV at its one k-point. The others are averaged in, and the mean is unsound if they are the majority.", "By our own rule, a cell is partly crystallised if its cations' strongest Bragg peak is over half a perfect crystal's. Glassy ones have 0.15 to 0.4 of it, and some lie between.", "The hybrid's gaps of these glasses can miss those of real films by about 2 eV either way. Silica's is 9.9 eV against a measured 8.9 (Afanas'ev and Stesmans, 2000)."], "this_stack": {"electron_barrier_ev": 3.963, "hole_barrier_ev": 2.207, "r2scan_gap_at_one_k_point_ev": 0.071}, "mean_of_all_stacks": {"electron_barrier_ev": 3.509, "hole_barrier_ev": 2.662, "percent_with_a_gap": 60.0}, "partly_crystallised": false, "strongest_bragg_peak_of_the_cations": 0.187, "mean_atom_of_the_channel_faces": {"bonds_to_insulator_anions": 1.688, "bonds_to_insulator_cations": 0.062, "bonds_along_the_face": 0.125, "share_with_under_four_bonds": 0.188}, "largest_force_left_ev_angstrom": 0.118, "quench_ps": 13.8, "structure_from_learned_potential": {"lattice_angstrom": [[11.814, 0.0, 0.0], [0.0, 11.814, 0.0], [0.0, 0.0, 34.11]], "sites_fractional": [["Ga", 0.9646, 0.9753, 0.4385], ["Ga", 0.2837, 0.2972, 0.4392], ["Ga", 0.0256, 0.477, 0.431], ["Ga", 0.2811, 0.751, 0.4418], ["Ga", 0.475, 0.9802, 0.4263], ["Ga", 0.7867, 0.2972, 0.4325], ["Ga", 0.5053, 0.4896, 0.4339], ["Ga", 0.7415, 0.7812, 0.4274], ["As", 0.1414, 0.3692, 0.3864], ["Sb", 0.3741, 0.1441, 0.3913], ["As", 0.1196, 0.867, 0.3956], ["Sb", 0.3853, 0.628, 0.3887], ["As", 0.6316, 0.3757, 0.3891], ["Sb", 0.8785, 0.1303, 0.3914], ["As", 0.6193, 0.8859, 0.3841], ["Sb", 0.8846, 0.6321, 0.3942], ["Ga", 0.0143, 0.2471, 0.3464], ["Ga", 0.2319, 0.9988, 0.3505], ["Ga", 0.0118, 0.7528, 0.3479], ["Ga", 0.2464, 0.5055, 0.3459], ["Ga", 0.5174, 0.2535, 0.346], ["Ga", 0.7462, 0.0109, 0.3459], ["Ga", 0.5107, 0.7504, 0.3439], ["Ga", 0.7465, 0.5087, 0.3485], ["As", 0.125, 0.125, 0.303], ["Sb", 0.375, 0.375, 0.303], ["As", 0.125, 0.625, 0.303], ["Sb", 0.375, 0.875, 0.303], ["As", 0.625, 0.125, 0.303], ["Sb", 0.875, 0.375, 0.303], ["As", 0.625, 0.625, 0.303], ["Sb", 0.875, 0.875, 0.303], ["Ga", 0.0087, 0.0, 0.2598], ["Ga", 0.2413, 0.25, 0.2598], ["Ga", 0.0087, 0.5, 0.2598], ["Ga", 0.2413, 0.75, 0.2598], ["Ga", 0.5087, 0.0, 0.2598], ["Ga", 0.7413, 0.25, 0.2598], ["Ga", 0.5087, 0.5, 0.2598], ["Ga", 0.7413, 0.75, 0.2598], ["As", 0.125, 0.375, 0.2165], ["Sb", 0.375, 0.125, 0.2165], ["As", 0.125, 0.875, 0.2165], ["Sb", 0.375, 0.625, 0.2165], ["As", 0.625, 0.375, 0.2165], ["Sb", 0.875, 0.125, 0.2165], ["As", 0.625, 0.875, 0.2165], ["Sb", 0.875, 0.625, 0.2165], ["Ga", 0.0087, 0.25, 0.1732], ["Ga", 0.2413, 0.0, 0.1732], ["Ga", 0.0087, 0.75, 0.1732], ["Ga", 0.2413, 0.5, 0.1732], ["Ga", 0.5087, 0.25, 0.1732], ["Ga", 0.7413, 0.0, 0.1732], ["Ga", 0.5087, 0.75, 0.1732], ["Ga", 0.7413, 0.5, 0.1732], ["As", 0.125, 0.125, 0.1299], ["Sb", 0.375, 0.375, 0.1299], ["As", 0.125, 0.625, 0.1299], ["Sb", 0.375, 0.875, 0.1299], ["As", 0.625, 0.125, 0.1299], ["Sb", 0.875, 0.375, 0.1299], ["As", 0.625, 0.625, 0.1299], ["Sb", 0.875, 0.875, 0.1299], ["Ga", 0.0131, 0.9975, 0.0861], ["Ga", 0.2353, 0.2495, 0.0893], ["Ga", 0.0052, 0.5054, 0.0853], ["Ga", 0.2457, 0.7428, 0.0875], ["Ga", 0.5032, 0.0114, 0.0878], ["Ga", 0.7321, 0.2524, 0.0853], ["Ga", 0.521, 0.4969, 0.0844], ["Ga", 0.7423, 0.7444, 0.0871], ["As", 0.1231, 0.3684, 0.0482], ["Sb", 0.3692, 0.1371, 0.0442], ["As", 0.1332, 0.8651, 0.044], ["Sb", 0.3823, 0.6218, 0.043], ["As", 0.6308, 0.3781, 0.0368], ["Sb", 0.8753, 0.1271, 0.0448], ["As", 0.6148, 0.8735, 0.0483], ["Sb", 0.8844, 0.6427, 0.0406], ["Ga", 0.985, 0.2777, 0.0003], ["Ga", 0.2904, 0.9563, 0.0093], ["Ga", 0.0576, 0.7253, 0.9942], ["Ga", 0.244, 0.4897, 0.0051], ["Ga", 0.4572, 0.2944, 0.9972], ["Ga", 0.7613, 0.9653, 0.0113], ["Ga", 0.4467, 0.8113, 0.0113], ["Ga", 0.8029, 0.4793, 0.9979], ["Si", 0.3688, 0.1759, 0.606], ["Si", 0.7489, 0.2278, 0.6141], ["N", 0.4658, 0.7304, 0.8113], ["O", 0.5872, 0.873, 0.7007], ["O", 0.607, 0.1747, 0.7623], ["O", 0.9263, 0.6853, 0.5604], ["O", 0.1581, 0.0064, 0.9443], ["Si", 0.754, 0.2182, 0.4955], ["O", 0.5772, 0.7903, 0.5686], ["Si", 0.1096, 0.1161, 0.796], ["Si", 0.6851, 0.0724, 0.781], ["N", 0.5967, 0.5764, 0.6104], ["O", 0.8962, 0.2428, 0.8924], ["Si", 0.5678, 0.4313, 0.6047], ["O", 0.8072, 0.9105, 0.4539], ["Si", 0.2452, 0.0856, 0.9183], ["N", 0.1135, 0.9715, 0.8065], ["Si", 0.9008, 0.137, 0.9236], ["Si", 0.5444, 0.8587, 0.9008], ["N", 0.1279, 0.5852, 0.9824], ["Si", 0.6412, 0.4872, 0.7319], ["O", 0.0574, 0.2991, 0.6961], ["Si", 0.1224, 0.4379, 0.5558], ["Si", 0.9575, 0.5537, 0.5663], ["N", 0.9229, 0.5405, 0.7979], ["O", 0.0022, 0.0176, 0.4873], ["Si", 0.314, 0.9396, 0.4945], ["O", 0.15, 0.5047, 0.4636], ["O", 0.2466, 0.1923, 0.6977], ["N", 0.0402, 0.7458, 0.7823], ["O", 0.3216, 0.5047, 0.615], ["O", 0.1997, 0.8416, 0.4838], ["O", 0.5108, 0.6688, 0.6785], ["Si", 0.9837, 0.2184, 0.7253], ["Si", 0.8656, 0.4245, 0.7803], ["Si", 0.7981, 0.3746, 0.5695], ["Si", 0.4958, 0.0883, 0.9366], ["Si", 0.1159, 0.7909, 0.5188], ["Si", 0.8509, 0.002, 0.7166], ["Si", 0.885, 0.7331, 0.518], ["O", 0.983, 0.2509, 0.5161], ["O", 0.6174, 0.9103, 0.5019], ["O", 0.0765, 0.53, 0.5896], ["Si", 0.3391, 0.8026, 0.8122], ["O", 0.8018, 0.9353, 0.6773], ["O", 0.3023, 0.3815, 0.8232], ["Si", 0.3191, 0.8912, 0.737], ["Si", 0.3547, 0.405, 0.646], ["Si", 0.8098, 0.3344, 0.8737], ["N", 0.5082, 0.7247, 0.9009], ["N", 0.629, 0.1089, 0.8336], ["O", 0.5318, 0.0034, 0.564], ["O", 0.6372, 0.717, 0.4602], ["Si", 0.4048, 0.4074, 0.8533], ["O", 0.2203, 0.0518, 0.8729], ["O", 0.7476, 0.5389, 0.9524], ["N", 0.3265, 0.6471, 0.4838], ["O", 0.0075, 0.7403, 0.4947], ["N", 0.8788, 0.2662, 0.5918], ["N", 0.6088, 0.7095, 0.7512], ["O", 0.7025, 0.7448, 0.6525], ["O", 0.1067, 0.3102, 0.5735], ["O", 0.8409, 0.4994, 0.5823], ["N", 0.6559, 0.7041, 0.8355], ["Si", 0.6737, 0.6135, 0.4884], ["Si", 0.0533, 0.9272, 0.9257], ["O", 0.0908, 0.8742, 0.8834], ["Si", 0.308, 0.1418, 0.5151], ["O", 0.0715, 0.1395, 0.7511], ["Si", 0.4574, 0.5848, 0.7909], ["O", 0.4028, 0.0588, 0.4919], ["O", 0.9725, 0.1726, 0.961], ["N", 0.216, 0.0322, 0.5162], ["O", 0.7982, 0.6863, 0.8995], ["O", 0.9686, 0.5739, 0.9261], ["O", 0.7197, 0.1054, 0.5957], ["O", 0.6155, 0.9496, 0.6324], ["Si", 0.8974, 0.2174, 0.8019], ["O", 0.5094, 0.1594, 0.8969], ["N", 0.5739, 0.5913, 0.7601], ["Si", 0.0444, 0.4942, 0.9555], ["O", 0.4981, 0.3107, 0.844], ["Si", 0.5935, 0.0528, 0.6023], ["Si", 0.3482, 0.1072, 0.6844], ["Si", 0.2699, 0.5139, 0.4857], ["O", 0.766, 0.0961, 0.927], ["O", 0.0671, 0.8897, 0.5462], ["O", 0.957, 0.0168, 0.9103], ["N", 0.9214, 0.3007, 0.7616], ["O", 0.4749, 0.4229, 0.5684], ["O", 0.4043, 0.2591, 0.7679], ["N", 0.7042, 0.8915, 0.8817], ["Si", 0.3622, 0.5044, 0.5691], ["O", 0.2402, 0.2204, 0.9233], ["N", 0.5121, 0.1667, 0.6154], ["N", 0.255, 0.4705, 0.536], ["O", 0.8198, 0.8521, 0.5249], ["N", 0.7615, 0.0868, 0.5083], ["O", 0.1764, 0.5971, 0.7337], ["Si", 0.5206, 0.7605, 0.7134], ["O", 0.1399, 0.4127, 0.9331], ["O", 0.3429, 0.1753, 0.5596], ["Si", 0.9373, 0.6733, 0.8038], ["O", 0.8999, 0.1309, 0.7035], ["N", 0.3405, 0.9929, 0.7091], ["Si", 0.0493, 0.8904, 0.7685], ["O", 0.7823, 0.9017, 0.9634], ["O", 0.5624, 0.3752, 0.7315], ["Si", 0.2673, 0.3551, 0.932], ["O", 0.3236, 0.0818, 0.6371], ["N", 0.5027, 0.3838, 0.647], ["O", 0.733, 0.0224, 0.7395], ["O", 0.3649, 0.0419, 0.9368], ["O", 0.6319, 0.6074, 0.5334], ["O", 0.8387, 0.3322, 0.8247], ["O", 0.3469, 0.9101, 0.7837], ["O", 0.8121, 0.6368, 0.4944], ["N", 0.6793, 0.3461, 0.5943], ["Si", 0.5241, 0.6651, 0.8569], ["O", 0.6836, 0.2922, 0.8803], ["Si", 0.6274, 0.629, 0.6563], ["O", 0.3618, 0.8944, 0.4486], ["O", 0.3626, 0.4305, 0.4593], ["O", 0.6772, 0.5363, 0.6886], ["N", 0.4153, 0.6356, 0.5596], ["O", 0.0119, 0.1762, 0.8233], ["O", 0.2037, 0.7167, 0.5445], ["N", 0.3339, 0.3795, 0.9758], ["Si", 0.1736, 0.9357, 0.8521], ["Si", 0.6072, 0.7822, 0.7953], ["Si", 0.926, 0.371, 0.501], ["Si", 0.549, 0.2445, 0.6562], ["Si", 0.8334, 0.5637, 0.9172], ["O", 0.4956, 0.9299, 0.863], ["Si", 0.5296, 0.888, 0.5387], ["O", 0.1807, 0.8341, 0.7413], ["O", 0.6897, 0.2314, 0.6585], ["N", 0.4734, 0.1914, 0.6945], ["N", 0.4652, 0.5372, 0.8396], ["Si", 0.7624, 0.7602, 0.8626], ["O", 0.2655, 0.2463, 0.489], ["N", 0.0013, 0.4696, 0.5273], ["O", 0.8713, 0.7608, 0.8321], ["O", 0.7546, 0.4514, 0.7553], ["O", 0.2796, 0.8471, 0.8513], ["O", 0.2579, 0.6999, 0.7963], ["O", 0.3658, 0.5262, 0.7626], ["O", 0.8129, 0.1152, 0.7975], ["Si", 0.6821, 0.8783, 0.6655], ["N", 0.2775, 0.4244, 0.6885], ["Si", 0.2849, 0.2951, 0.7869], ["O", 0.3118, 0.2907, 0.6239], ["Si", 0.3374, 0.7155, 0.5284], ["Si", 0.72, 0.9659, 0.9278], ["N", 0.912, 0.3863, 0.4524], ["O", 0.5263, 0.1717, 0.9719], ["O", 0.0221, 0.8306, 0.9561], ["N", 0.9412, 0.4142, 0.9792], ["O", 0.8243, 0.4647, 0.884], ["Si", 0.6147, 0.9732, 0.8437], ["N", 0.948, 0.9336, 0.7421], ["N", 0.641, 0.921, 0.7985], ["N", 0.3943, 0.8499, 0.5247], ["Si", 0.9973, 0.2276, 0.5637], ["Si", 0.2628, 0.4876, 0.7343], ["Si", 0.7524, 0.949, 0.4986], ["N", 0.5735, 0.962, 0.9361], ["O", 0.0341, 0.0965, 0.5635], ["Si", 0.5124, 0.2463, 0.7395], ["Si", 0.0761, 0.0162, 0.5272], ["N", 0.7893, 0.344, 0.5206], ["N", 0.204, 0.3656, 0.7533], ["O", 0.6241, 0.5005, 0.468], ["Si", 0.5569, 0.6548, 0.5692], ["O", 0.3908, 0.7737, 0.7282], ["Si", 0.1645, 0.7045, 0.7618], ["Si", 0.1928, 0.3116, 0.7059], ["O", 0.3496, 0.4038, 0.8968], ["O", 0.2278, 0.1796, 0.8031], ["Si", 0.5818, 0.2158, 0.8619]]}, "structure_after_r2scan": {"lattice_angstrom": [[11.814, 0.0, 0.0], [0.0, 11.814, 0.0], [0.0, 0.0, 34.11]], "sites_fractional": [["Ga", 0.9574, 0.9758, 0.4394], ["Ga", 0.2828, 0.2991, 0.4369], ["Ga", 0.0197, 0.4795, 0.4304], ["Ga", 0.2778, 0.749, 0.441], ["Ga", 0.4723, 0.9936, 0.4358], ["Ga", 0.7798, 0.3022, 0.4331], ["Ga", 0.5029, 0.4888, 0.4329], ["Ga", 0.7346, 0.7827, 0.4269], ["As", 0.1379, 0.3701, 0.386], ["Sb", 0.376, 0.1434, 0.3911], ["As", 0.1166, 0.8692, 0.3949], ["Sb", 0.3851, 0.6279, 0.3874], ["As", 0.6299, 0.3761, 0.3872], ["Sb", 0.8763, 0.1325, 0.3913], ["As", 0.6119, 0.8945, 0.3863], ["Sb", 0.8816, 0.6349, 0.3947], ["Ga", 0.0137, 0.2464, 0.3465], ["Ga", 0.2334, 0.9994, 0.351], ["Ga", 0.0108, 0.752, 0.3477], ["Ga", 0.2444, 0.5047, 0.3458], ["Ga", 0.5162, 0.2517, 0.3454], ["Ga", 0.744, 0.0099, 0.3468], ["Ga", 0.5132, 0.7546, 0.345], ["Ga", 0.7474, 0.51, 0.3486], ["As", 0.125, 0.125, 0.303], ["Sb", 0.375, 0.375, 0.303], ["As", 0.125, 0.625, 0.303], ["Sb", 0.375, 0.875, 0.303], ["As", 0.625, 0.125, 0.303], ["Sb", 0.875, 0.375, 0.303], ["As", 0.625, 0.625, 0.303], ["Sb", 0.875, 0.875, 0.303], ["Ga", 0.0087, 0.0, 0.2598], ["Ga", 0.2413, 0.25, 0.2598], ["Ga", 0.0087, 0.5, 0.2598], ["Ga", 0.2413, 0.75, 0.2598], ["Ga", 0.5087, 0.0, 0.2598], ["Ga", 0.7413, 0.25, 0.2598], ["Ga", 0.5087, 0.5, 0.2598], ["Ga", 0.7413, 0.75, 0.2598], ["As", 0.125, 0.375, 0.2165], ["Sb", 0.375, 0.125, 0.2165], ["As", 0.125, 0.875, 0.2165], ["Sb", 0.375, 0.625, 0.2165], ["As", 0.625, 0.375, 0.2165], ["Sb", 0.875, 0.125, 0.2165], ["As", 0.625, 0.875, 0.2165], ["Sb", 0.875, 0.625, 0.2165], ["Ga", 0.0087, 0.25, 0.1732], ["Ga", 0.2413, 0.0, 0.1732], ["Ga", 0.0087, 0.75, 0.1732], ["Ga", 0.2413, 0.5, 0.1732], ["Ga", 0.5087, 0.25, 0.1732], ["Ga", 0.7413, 0.0, 0.1732], ["Ga", 0.5087, 0.75, 0.1732], ["Ga", 0.7413, 0.5, 0.1732], ["As", 0.125, 0.125, 0.1299], ["Sb", 0.375, 0.375, 0.1299], ["As", 0.125, 0.625, 0.1299], ["Sb", 0.375, 0.875, 0.1299], ["As", 0.625, 0.125, 0.1299], ["Sb", 0.875, 0.375, 0.1299], ["As", 0.625, 0.625, 0.1299], ["Sb", 0.875, 0.875, 0.1299], ["Ga", 0.0172, 0.9927, 0.0855], ["Ga", 0.2337, 0.2508, 0.0891], ["Ga", 0.0069, 0.5038, 0.0849], ["Ga", 0.2477, 0.741, 0.0861], ["Ga", 0.5048, 0.0095, 0.088], ["Ga", 0.7329, 0.2499, 0.0849], ["Ga", 0.5208, 0.4952, 0.0837], ["Ga", 0.7444, 0.7428, 0.0873], ["As", 0.1185, 0.3638, 0.0463], ["Sb", 0.3675, 0.1342, 0.0452], ["As", 0.1342, 0.8619, 0.0411], ["Sb", 0.3808, 0.6154, 0.0404], ["As", 0.6277, 0.3712, 0.036], ["Sb", 0.8737, 0.1176, 0.0448], ["As", 0.6138, 0.8685, 0.0491], ["Sb", 0.8833, 0.6383, 0.0398], ["Ga", 0.9708, 0.2649, 0.998], ["Ga", 0.2976, 0.9544, 0.0078], ["Ga", 0.0528, 0.7196, 0.9917], ["Ga", 0.2397, 0.4834, 0.002], ["Ga", 0.449, 0.2819, 0.995], ["Ga", 0.7571, 0.958, 0.01], ["Ga", 0.4482, 0.8081, 0.0101], ["Ga", 0.796, 0.4719, 0.9989], ["Si", 0.3654, 0.1657, 0.604], ["Si", 0.7428, 0.2233, 0.6132], ["N", 0.4517, 0.712, 0.8089], ["O", 0.574, 0.8618, 0.6986], ["O", 0.5886, 0.1606, 0.7622], ["O", 0.9172, 0.6867, 0.5605], ["O", 0.134, 0.0054, 0.9407], ["Si", 0.7497, 0.2202, 0.4956], ["O", 0.5746, 0.7836, 0.5656], ["Si", 0.0964, 0.1049, 0.7937], ["Si", 0.6689, 0.0596, 0.7806], ["N", 0.5903, 0.569, 0.6082], ["O", 0.8697, 0.2238, 0.8881], ["Si", 0.5597, 0.4241, 0.603], ["O", 0.8042, 0.9103, 0.4537], ["Si", 0.2315, 0.0741, 0.9167], ["N", 0.1032, 0.9607, 0.8045], ["Si", 0.8737, 0.1216, 0.9204], ["Si", 0.528, 0.8364, 0.899], ["N", 0.1208, 0.578, 0.9796], ["Si", 0.6308, 0.475, 0.729], ["O", 0.0434, 0.2845, 0.6928], ["Si", 0.1168, 0.4416, 0.5547], ["Si", 0.9515, 0.5555, 0.566], ["N", 0.9133, 0.5275, 0.7963], ["O", 0.997, 0.0211, 0.4874], ["Si", 0.3078, 0.9331, 0.4929], ["O", 0.1466, 0.5061, 0.4615], ["O", 0.2347, 0.1803, 0.6932], ["N", 0.0272, 0.7337, 0.7802], ["O", 0.312, 0.4945, 0.6123], ["O", 0.1935, 0.8388, 0.4827], ["O", 0.4995, 0.6588, 0.6753], ["Si", 0.971, 0.2064, 0.7233], ["Si", 0.8542, 0.4133, 0.778], ["Si", 0.7936, 0.3732, 0.5696], ["Si", 0.4802, 0.0683, 0.9365], ["Si", 0.1103, 0.7909, 0.5183], ["Si", 0.8373, 0.9913, 0.7163], ["Si", 0.8776, 0.7347, 0.5182], ["O", 0.9795, 0.254, 0.5155], ["O", 0.6101, 0.9093, 0.4992], ["O", 0.0722, 0.5344, 0.5883], ["Si", 0.3257, 0.7857, 0.8095], ["O", 0.79, 0.9245, 0.6769], ["O", 0.2827, 0.3724, 0.8201], ["Si", 0.3064, 0.8789, 0.7347], ["Si", 0.3446, 0.3943, 0.6433], ["Si", 0.7868, 0.3198, 0.8705], ["N", 0.4927, 0.7024, 0.8982], ["N", 0.6092, 0.0895, 0.8323], ["O", 0.531, 0.9982, 0.5622], ["O", 0.6309, 0.7142, 0.4588], ["Si", 0.3861, 0.3921, 0.8502], ["O", 0.2185, 0.0365, 0.8711], ["O", 0.7399, 0.5285, 0.9532], ["N", 0.3227, 0.6466, 0.4825], ["O", 0.9997, 0.743, 0.4948], ["N", 0.8731, 0.2627, 0.5909], ["N", 0.595, 0.6957, 0.7485], ["O", 0.6931, 0.7358, 0.651], ["O", 0.1007, 0.3151, 0.5732], ["O", 0.8375, 0.4974, 0.5825], ["N", 0.6425, 0.686, 0.8334], ["Si", 0.6698, 0.611, 0.4869], ["Si", 0.0353, 0.9195, 0.9227], ["O", 0.077, 0.868, 0.881], ["Si", 0.3103, 0.1387, 0.5124], ["O", 0.0605, 0.1286, 0.7487], ["Si", 0.4438, 0.5679, 0.7874], ["O", 0.4055, 0.0523, 0.4891], ["O", 0.9382, 0.1643, 0.9583], ["N", 0.2148, 0.0327, 0.5119], ["O", 0.7851, 0.6689, 0.8975], ["O", 0.9568, 0.5565, 0.9238], ["O", 0.7161, 0.0996, 0.5952], ["O", 0.6083, 0.9413, 0.6308], ["Si", 0.8826, 0.2059, 0.8002], ["O", 0.4906, 0.1365, 0.896], ["N", 0.5591, 0.577, 0.7565], ["Si", 0.0357, 0.4843, 0.9544], ["O", 0.4692, 0.2853, 0.8425], ["Si", 0.59, 0.0462, 0.6014], ["Si", 0.3392, 0.096, 0.682], ["Si", 0.2655, 0.5141, 0.4841], ["O", 0.7399, 0.0789, 0.9241], ["O", 0.0674, 0.8928, 0.5453], ["O", 0.9323, 0.002, 0.908], ["N", 0.9087, 0.2884, 0.7598], ["O", 0.469, 0.4171, 0.566], ["O", 0.3892, 0.2524, 0.7646], ["N", 0.6866, 0.8717, 0.8807], ["Si", 0.3567, 0.4991, 0.5673], ["O", 0.2332, 0.209, 0.9211], ["N", 0.5081, 0.16, 0.6137], ["N", 0.249, 0.4697, 0.5338], ["O", 0.812, 0.8537, 0.5248], ["N", 0.7522, 0.0876, 0.506], ["O", 0.1614, 0.5849, 0.7304], ["Si", 0.5076, 0.7488, 0.7109], ["O", 0.1296, 0.3989, 0.9334], ["O", 0.3443, 0.1654, 0.5572], ["Si", 0.9248, 0.6607, 0.802], ["O", 0.8857, 0.1188, 0.7024], ["N", 0.3285, 0.9828, 0.7076], ["Si", 0.0371, 0.8787, 0.7673], ["O", 0.7672, 0.8892, 0.9626], ["O", 0.555, 0.3609, 0.7293], ["Si", 0.2576, 0.3436, 0.9303], ["O", 0.3203, 0.0697, 0.6343], ["N", 0.4927, 0.3758, 0.6449], ["O", 0.7193, 0.0116, 0.7392], ["O", 0.3455, 0.0268, 0.94], ["O", 0.6223, 0.5984, 0.5308], ["O", 0.8224, 0.3221, 0.8223], ["O", 0.3364, 0.894, 0.7815], ["O", 0.8063, 0.6387, 0.494], ["N", 0.6739, 0.3416, 0.5931], ["Si", 0.5101, 0.6455, 0.854], ["O", 0.6589, 0.2803, 0.8759], ["Si", 0.6179, 0.62, 0.6544], ["O", 0.3554, 0.8929, 0.447], ["O", 0.3591, 0.4329, 0.4569], ["O", 0.6666, 0.5253, 0.6859], ["N", 0.4092, 0.6313, 0.5585], ["O", 0.9979, 0.1639, 0.821], ["O", 0.1977, 0.7149, 0.5433], ["N", 0.3266, 0.3684, 0.9736], ["Si", 0.164, 0.9238, 0.8498], ["Si", 0.5939, 0.7645, 0.7932], ["Si", 0.921, 0.3732, 0.5007], ["Si", 0.5411, 0.2376, 0.6549], ["Si", 0.8208, 0.5481, 0.9163], ["O", 0.479, 0.9097, 0.8617], ["Si", 0.5253, 0.8832, 0.5371], ["O", 0.1678, 0.8228, 0.7392], ["O", 0.6822, 0.2269, 0.6573], ["N", 0.4637, 0.1807, 0.6924], ["N", 0.4532, 0.5171, 0.8359], ["Si", 0.7481, 0.7425, 0.8607], ["O", 0.2735, 0.2452, 0.4867], ["N", 0.9953, 0.4737, 0.5263], ["O", 0.8572, 0.7475, 0.8304], ["O", 0.7456, 0.4443, 0.7524], ["O", 0.2639, 0.8286, 0.8485], ["O", 0.2446, 0.6843, 0.7929], ["O", 0.3518, 0.5113, 0.7588], ["O", 0.795, 0.1062, 0.7977], ["Si", 0.6713, 0.8686, 0.6644], ["N", 0.2636, 0.4118, 0.685], ["Si", 0.2687, 0.2845, 0.7838], ["O", 0.3049, 0.2796, 0.6208], ["Si", 0.3317, 0.7123, 0.5278], ["Si", 0.7005, 0.9467, 0.9267], ["N", 0.9077, 0.3876, 0.4518], ["O", 0.5151, 0.1536, 0.9708], ["O", 0.0099, 0.8223, 0.9538], ["N", 0.9357, 0.4072, 0.9804], ["O", 0.8032, 0.4471, 0.8842], ["Si", 0.598, 0.9536, 0.8422], ["N", 0.9346, 0.9224, 0.7415], ["N", 0.6269, 0.9036, 0.7972], ["N", 0.3892, 0.8468, 0.5235], ["Si", 0.9943, 0.2294, 0.5633], ["Si", 0.2472, 0.4745, 0.7308], ["Si", 0.7456, 0.949, 0.4978], ["N", 0.5537, 0.9392, 0.9354], ["O", 0.0388, 0.1005, 0.5623], ["Si", 0.4995, 0.2345, 0.7377], ["Si", 0.076, 0.0187, 0.5261], ["N", 0.785, 0.3459, 0.5202], ["N", 0.1883, 0.3526, 0.7497], ["O", 0.6273, 0.4974, 0.4646], ["Si", 0.5516, 0.6483, 0.5674], ["O", 0.377, 0.7617, 0.7248], ["Si", 0.1504, 0.6919, 0.7589], ["Si", 0.1791, 0.2982, 0.7023], ["O", 0.3328, 0.3949, 0.894], ["O", 0.2147, 0.1684, 0.8008], ["Si", 0.5588, 0.1961, 0.8602]]}, "definitions": "The barrier for holes is the channel's valence edge less the insulator's, and that for electrons is the insulator's conduction edge less the channel's. By our own rule, the glass's valence edge passes over one filled level for every 20 anions, which in oxides usually puts it 0.2 to 0.7 eV under the highest, and with nitrogen can put it further. Its conduction edge passes over up to as many empty levels that are spread over fewer than ten atoms.", "run_times": ["r²SCAN and HSE06 on the channel's crystal in our DFT code (8 atoms): 91 s on 16 vCPUs (AMD EPYC).", "melt, quench and vibrations of the glass with PET-MAD, 6 runs (118 atoms): 2,823 to 2,901 s each on 4 vCPUs (AMD EPYC).", "r²SCAN relaxation of the glass in our DFT code, 6 runs (118 atoms): 81 to 374 s each on 16 vCPUs (AMD EPYC, Intel Xeon).", "levels of the glass in our DFT code, once with HSE06 and twice with dielectric-dependent PBE0, 6 runs (118 atoms): 159 to 203 s each on 16 vCPUs (AMD EPYC).", "melt and quench of the insulator on the channel with PET-MAD, 10 runs (268 atoms): 738 to 1,572 s each on 16 vCPUs (AMD EPYC, Intel Xeon).", "r²SCAN relaxation of the stack in our DFT code, 10 runs (268 atoms): 300 to 610 s each on 16 vCPUs (AMD EPYC, Intel Xeon)."]}